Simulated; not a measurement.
{"formula": "CuAl5S8", "space_group": "F-43m", "property": "band gap", "method": {"name": "HSE06, without phonons or spin–orbit coupling, but for the values that name the coupling", "program": "dft", "known_error": "In our tests on 80 compounds of Cu or Ag, HSE06 missed the measured gap by 0.35 eV on average, and was usually too narrow."}, "notes": ["HSE06's band edges were sought on its k-mesh, at points where the ground state's bands lie at or near their edges, and where its own levels pointed to a narrower gap. So a place that symmetry doesn't fix is usually taken from those bands, and is only rough.", "Coordinates of k are in the reciprocal axes of the conventional cell."], "structure": {"cell": {"a": 9.956}, "sites": [["Cu", "4a", 0, 0, 0], ["Al", "4c", 0.25, 0.25, 0.25], ["Al", "16e", 0.6317, 0.6317, 0.6317], ["S", "16e", 0.3832, 0.3832, 0.3832], ["S", "16e", 0.8683, 0.8683, 0.8683]], "relaxed_in": "r²SCAN", "starting_structure": "a calculated one from the Materials Project"}, "values": {"band_gap_eV": 2.49, "gap_type": "indirect, but nearly direct", "valence_top_at": "near k = (0.33, 0.33, 0)", "conduction_bottom_at": "Γ", "least_direct_gap_eV": 2.51, "least_direct_gap_at": "Γ", "band_gap_with_spin_orbit_eV": 2.47}, "ground_state": {"method": "r²SCAN", "program": "dft", "energy_above_hull_meV_per_atom": 0, "band_gap_eV": 1.78, "magnetic_order": "none"}, "notes_on_the_results": {"notes": ["At their nearest, the two edges' k-points lie 0.30 Å⁻¹ apart.", "The gap with spin–orbit coupling is HSE06's, less the 0.02 eV that the coupling takes from the gap in r²SCAN on this structure."]}, "run_times": {"this_property": ["HSE06 single point with band energies (14 atoms, 4×4×4 k-mesh, bands at 1 k-point): 21 s on 16 vCPUs (AMD EPYC).", "r²SCAN+SOC single point with band energies (14 atoms, 4×4×4 k-mesh, with a search for the band edges over many further k-points): 21 s on 16 vCPUs (AMD EPYC).", "Together these used 11 vCPU-minutes.", "Of these, the runs added for a study of the band edges with spin–orbit coupling (methods run: r²SCAN+SOC) used 5.6 vCPU-minutes.", "A calculation may also rest on runs that weren't added for it."]}}